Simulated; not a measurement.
{"material": "amorphous SiO₂/largely crystalline HfO₂ with an oxide layer of 50% Mg and 50% Rb", "family": "dipole layers between amorphous silica and largely crystalline hafnia", "design": {"dopant": "Rb", "codopant": "Mg", "share": 50}, "added_cations_1e14_per_cm2": {"Mg": 3.63, "Rb": 3.63}, "method": "Learned potentials made this structure. NEP89 quenched the two films, and PET-MAD relaxed them, and then, with every mass set to 25 u, melted the middle of the stack at 5000 K, held it at 3200 K for 4.5 ps, cooled it to 1400 K in 9 ps and then to 100 K, and relaxed it. r²SCAN at 500 eV (PAW, Γ point, dipole correction) then relaxed it for up to 12 steps, towards 0.12 eV/Å. Atoms tagged 0 stayed where the potentials put them, and those tagged 2 moved as one body. The undoped stacks' and crystalline oxides' values were calculated beforehand in the DFT code, with the same PAW files. A threshold shift is the vacuum step of a blank, which is the same stack with a layer of HfO₂, less this stack's.", "check_against_measurements": "This method missed its check: for six elements, differences between mean shifts were 0.32 V off, where 0.25 was allowed and predicting no change gives 0.44. That supports a large change's direction, and not its size. The other quantities are unchecked. No measured shift was compared for Rb.", "limits": "There is no silicon channel, gate metal or fixed charge, and the layer was put at the interface by hand. The potentials have no explicit long-range electrostatics. PET-MAD's energies favour large dipoles more than r²SCAN's do, so it probably exaggerates differences between layers. The slab's free faces can set its gap. The melt's height is fixed by an assumed volume for each oxide, which the added thickness mostly repeats.", "note": "This is one small glass. Its step scatters from glass to glass by 0.6 to 1.2 V, depending on the layer, so only the mean of many is a prediction. A state's shares are as the DFT code divides it among the atoms, and another division would give other shares.", "zero_of_the_shifts": "The blank only adds HfO₂ to HfO₂, which should shift nothing, yet its vacuum step lies 0.26 ± 0.05 V from that of the stack with no layer, for an unknown cause. So the zero of these shifts is unsure by about that much, and those from the blank were mostly more negative than the measured ones.", "threshold_shift_of_all_cells_V": {"mean": -1.329, "standard_error": 0.092, "cells": 126, "mean_from_the_stack_with_no_layer": -1.071}, "r2SCAN": {"vacuum_step_hafnia_less_silica_eV": -0.439, "slab_gap_eV": 3.868, "highest_filled_state_shares": {"O": 0.95, "Si": 0.0, "Hf": 0.05, "Rb": 0.0, "Mg": 0.0}, "lowest_empty_state_shares": {"O": 0.52, "Si": 0.06, "Hf": 0.05, "Rb": 0.16, "Mg": 0.21}, "threshold_shift_V": -1.023, "largest_force_left_eV_per_angstrom": 0.706, "dopants": {"Mg": {"effective_coordination_number": 3.58, "oxygen_bond_angstrom": 1.955, "share_of_its_oxygens_on_Si": 0.36, "share_of_its_oxygens_on_Hf": 0.64}, "Rb": {"effective_coordination_number": 6.68, "oxygen_bond_angstrom": 3.06, "share_of_its_oxygens_on_Si": 0.61, "share_of_its_oxygens_on_Hf": 0.57}}, "Si_O_Si_bridges": 44, "oxygens_on_one_Si": 8, "O_O_bonds": 0}, "structure_from_the_learned_potentials": {"cell_angstrom": [10.5, 10.5, 29.0], "elements": "O Si O O O O O O O O O O O Si Si Si O O Si Si O O O O Si Si O Si Si O Si O Si O O O O Si O Si Si O O O Si O O O O O Si O O O O O O O Si O Si O Si O O Si Si Si Si O O O Hf O O Hf Hf O O O O O O O O O O O O Hf O O O Hf O Hf O O O O O O Hf O Hf O O Hf Hf Hf O O Hf O O O Hf Hf O O O O Hf O Hf Hf O Hf O Hf O Hf O O Hf Hf O O O Hf O O O Hf Rb Mg Mg Mg O O O Rb O O Rb O Rb Mg", "tags": "01100111000100001100110111110001100100111000001010010110000111100011001111121122222111212221111211212221112211212222112211212122112221122211121211111111111111", "positions_angstrom": [[9.02, 7.674, 6.211], [7.248, 0.276, 14.27], [3.686, 7.162, 10.821], [6.569, 7.898, 8.821], [5.704, 0.952, 7.862], [2.787, 8.228, 15.632], [7.06, 9.577, 15.331], [2.84, 1.705, 9.816], [7.184, 9.766, 6.273], [5.627, 4.313, 5.645], [6.888, 3.154, 7.529], [1.411, 3.082, 11.553], [9.786, 10.264, 6.17], [10.114, 6.482, 6.549], [3.222, 9.884, 6.491], [6.782, 3.162, 5.901], [10.106, 9.178, 12.126], [3.803, 10.299, 14.332], [4.653, 4.762, 6.91], [9.652, 3.538, 6.185], [5.653, 5.569, 10.363], [1.182, 7.607, 10.92], [3.261, 10.345, 8.043], [5.942, 2.809, 9.882], [4.684, 7.066, 12.116], [2.3, 6.772, 10.083], [1.716, 10.049, 10.443], [1.105, 9.094, 11.642], [9.175, 4.836, 8.807], [6.327, 1.685, 5.411], [5.993, 0.391, 6.339], [7.203, 9.838, 10.344], [4.5, 0.632, 13.138], [0.166, 2.249, 6.044], [3.303, 5.57, 6.486], [0.382, 5.455, 12.322], [5.41, 5.811, 7.876], [2.508, 6.942, 6.903], [5.05, 10.298, 11.872], [5.591, 4.033, 10.969], [7.887, 8.591, 9.51], [2.224, 7.022, 8.495], [3.272, 8.268, 6.41], [9.987, 6.098, 8.141], [8.67, 9.215, 6.701], [1.891, 0.118, 5.87], [8.603, 7.529, 10.389], [4.352, 3.371, 7.747], [6.663, 3.793, 12.131], [10.084, 5.055, 5.739], [0.534, 0.724, 6.573], [9.899, 4.297, 10.182], [1.067, 7.062, 6.191], [3.384, 1.646, 12.541], [5.002, 5.657, 12.8], [8.748, 9.251, 8.323], [8.274, 3.358, 5.329], [9.363, 3.619, 7.769], [5.638, 2.512, 8.336], [4.002, 3.711, 11.191], [6.447, 9.469, 11.719], [4.046, 7.858, 13.359], [0.758, 4.526, 11.082], [4.597, 10.316, 5.771], [0.81, 0.624, 8.203], [6.348, 6.304, 9.076], [2.93, 2.525, 11.216], [3.098, 8.821, 14.185], [2.168, 0.381, 9.092], [7.698, 5.417, 9.071], [6.066, 7.901, 11.8], [1.912, 5.209, 10.193], [6.808, 5.254, 13.658], [8.499, 6.22, 13.324], [8.677, 7.356, 16.822], [1.751, 0.838, 23.238], [1.574, 9.97, 19.519], [0.15, 0.964, 19.773], [3.5, 7.237, 23.67], [3.5, 10.044, 23.61], [6.999, 10.046, 23.618], [7.002, 1.987, 23.668], [3.501, 4.794, 23.616], [6.266, 1.218, 16.822], [10.353, 8.891, 20.022], [8.449, 4.3, 17.525], [8.741, 4.841, 21.662], [7.134, 3.741, 14.964], [8.75, 7.562, 21.854], [8.75, 0.84, 23.24], [5.249, 10.089, 21.657], [8.418, 1.274, 14.673], [9.961, 1.74, 17.08], [6.866, 6.272, 17.073], [7.167, 3.653, 20.058], [1.751, 6.089, 23.242], [2.295, 1.069, 18.309], [7.467, 10.014, 12.852], [8.74, 10.09, 21.656], [5.564, 4.925, 17.787], [6.999, 4.796, 23.624], [5.25, 4.84, 21.661], [5.252, 0.839, 23.242], [7.796, 6.512, 19.2], [5.266, 4.07, 19.484], [1.662, 3.977, 17.852], [3.5, 1.985, 23.668], [0.002, 3.425, 22.142], [8.793, 4.738, 19.455], [1.798, 5.162, 19.402], [1.748, 4.836, 21.66], [10.167, 3.742, 15.036], [3.503, 8.674, 22.139], [1.752, 2.31, 21.85], [5.251, 7.562, 21.857], [1.748, 10.085, 21.655], [3.336, 8.225, 17.788], [9.273, 7.723, 18.646], [10.498, 10.044, 23.608], [0.002, 7.237, 23.668], [3.343, 3.946, 20.066], [5.852, 1.21, 13.904], [0.001, 8.674, 22.138], [6.224, 6.248, 15.253], [7.001, 3.43, 22.145], [8.752, 2.922, 15.996], [7.002, 7.238, 23.671], [3.502, 3.426, 22.142], [10.498, 3.637, 19.932], [6.486, 9.711, 17.216], [0.002, 1.985, 23.667], [8.749, 6.091, 23.245], [5.253, 2.312, 21.856], [5.667, 7.818, 17.511], [4.179, 1.443, 17.53], [5.252, 6.09, 23.246], [8.751, 2.314, 21.854], [10.5, 4.795, 23.613], [4.454, 9.967, 17.444], [0.707, 2.327, 18.437], [2.99, 6.393, 18.446], [1.751, 7.559, 21.853], [10.429, 6.141, 19.184], [7.0, 8.679, 22.142], [1.493, 1.743, 14.7], [5.744, 2.508, 15.404], [9.938, 5.137, 13.889], [9.006, 0.078, 19.833], [3.926, 2.536, 15.938], [7.988, 9.52, 18.589], [3.281, 8.904, 19.794], [8.712, 1.631, 10.963], [1.914, 9.186, 13.089], [1.417, 8.86, 17.872], [3.398, 5.27, 15.738], [5.052, 2.224, 19.028], [10.057, 9.055, 15.116], [9.601, 7.203, 11.902]]}, "structure_after_r2SCAN": {"cell_angstrom": [10.5, 10.5, 29.0], "elements": "O Si O O O O O O O O O O O Si Si Si O O Si Si O O O O Si Si O Si Si O Si O Si O O O O Si O Si Si O O O Si O O O O O Si O O O O O O O Si O Si O Si O O Si Si Si Si O O O Hf O O Hf Hf O O O O O O O O O O O O Hf O O O Hf O Hf O O O O O O Hf O Hf O O Hf Hf Hf O O Hf O O O Hf Hf O O O O Hf O Hf Hf O Hf O Hf O Hf O O Hf Hf O O O Hf O O O Hf Rb Mg Mg Mg O O O Rb O O Rb O Rb Mg", "tags": "01100111000100001100110111110001100100111000001010010110000111100011001111121122222111212221111211212221112211212222112211212122112221122211121211111111111111", "positions_angstrom": [[9.02, 7.674, 6.211], [6.94, 0.832, 14.187], [3.629, 7.393, 10.766], [6.569, 7.898, 8.821], [5.704, 0.952, 7.862], [2.297, 8.704, 15.567], [6.624, 10.255, 15.297], [2.803, 1.752, 9.738], [7.184, 9.766, 6.273], [5.627, 4.313, 5.645], [6.888, 3.154, 7.529], [1.295, 3.117, 11.445], [9.786, 10.264, 6.17], [10.114, 6.482, 6.549], [3.222, 9.884, 6.491], [6.782, 3.162, 5.901], [9.899, 9.314, 11.98], [3.733, 10.422, 14.19], [4.653, 4.762, 6.91], [9.652, 3.538, 6.185], [5.576, 5.636, 10.332], [1.091, 7.679, 10.986], [3.261, 10.345, 8.043], [5.927, 2.855, 9.883], [4.442, 7.279, 12.176], [2.243, 6.9, 10.102], [1.672, 10.074, 10.402], [0.927, 9.226, 11.584], [9.175, 4.836, 8.807], [6.327, 1.685, 5.411], [5.993, 0.391, 6.339], [7.169, 9.821, 10.378], [4.297, 0.78, 12.962], [0.166, 2.249, 6.044], [3.303, 5.57, 6.486], [0.183, 5.324, 12.496], [5.41, 5.811, 7.876], [2.508, 6.942, 6.903], [4.912, 10.458, 11.711], [5.548, 4.109, 10.95], [7.87, 8.591, 9.526], [2.224, 7.022, 8.495], [3.272, 8.268, 6.41], [9.987, 6.098, 8.141], [8.67, 9.215, 6.701], [1.891, 0.118, 5.87], [8.554, 7.489, 10.389], [4.352, 3.371, 7.747], [6.635, 4.068, 12.115], [10.084, 5.055, 5.739], [0.534, 0.724, 6.573], [9.852, 4.363, 10.204], [1.067, 7.062, 6.191], [3.075, 1.665, 12.426], [4.724, 5.827, 12.753], [8.748, 9.251, 8.323], [8.274, 3.358, 5.329], [9.363, 3.619, 7.769], [5.638, 2.512, 8.336], [3.96, 3.719, 11.177], [6.339, 9.634, 11.754], [3.566, 7.921, 13.358], [0.66, 4.591, 11.159], [4.597, 10.316, 5.771], [0.81, 0.624, 8.203], [6.348, 6.304, 9.076], [2.815, 2.6, 11.122], [2.792, 9.097, 14.114], [2.168, 0.381, 9.092], [7.698, 5.417, 9.071], [5.893, 8.088, 12.037], [1.838, 5.364, 10.376], [6.561, 5.747, 13.558], [8.453, 6.43, 13.43], [7.894, 8.453, 16.947], [0.982, 1.91, 23.014], [0.88, 11.004, 19.269], [-0.42, 2.011, 19.604], [2.731, 8.309, 23.446], [2.731, 11.116, 23.386], [6.23, 11.118, 23.394], [6.233, 3.059, 23.444], [2.732, 5.866, 23.391], [5.781, 2.107, 16.532], [9.704, 9.902, 19.763], [7.564, 5.253, 17.306], [7.972, 5.913, 21.438], [6.436, 4.262, 14.808], [7.98, 8.634, 21.63], [7.981, 1.912, 23.016], [4.48, 11.161, 21.432], [8.043, 1.914, 14.557], [8.486, 2.555, 17.726], [6.251, 7.151, 16.946], [6.364, 4.609, 19.855], [0.982, 7.161, 23.018], [1.54, 2.127, 17.927], [7.258, 10.429, 12.845], [7.971, 11.162, 21.432], [4.738, 5.988, 17.607], [6.23, 5.868, 23.4], [4.481, 5.912, 21.437], [4.483, 1.911, 23.018], [6.891, 7.375, 19.107], [4.475, 5.107, 19.294], [0.801, 5.008, 17.644], [2.731, 3.057, 23.444], [-0.768, 4.497, 21.918], [7.984, 5.656, 19.248], [0.977, 6.131, 19.232], [0.979, 5.908, 21.436], [9.6, 4.014, 15.598], [2.734, 9.746, 21.915], [0.982, 3.382, 21.626], [4.482, 8.634, 21.633], [0.979, 11.157, 21.431], [2.732, 9.138, 17.689], [8.36, 8.702, 18.811], [9.729, 11.116, 23.384], [-0.768, 8.309, 23.444], [2.56, 4.906, 19.838], [5.517, 1.627, 13.656], [-0.768, 9.746, 21.914], [6.066, 6.923, 15.018], [6.232, 4.502, 21.921], [7.745, 3.475, 16.142], [6.233, 8.31, 23.446], [2.732, 4.498, 21.918], [9.716, 4.583, 19.694], [5.909, 10.575, 17.128], [-0.767, 3.057, 23.443], [7.98, 7.163, 23.021], [4.484, 3.384, 21.632], [5.007, 8.725, 17.243], [3.471, 2.334, 17.305], [4.483, 7.162, 23.022], [7.982, 3.386, 21.63], [9.73, 5.867, 23.389], [3.89, 10.911, 17.342], [-0.152, 3.305, 18.141], [2.206, 7.379, 18.361], [0.982, 8.631, 21.628], [9.578, 7.128, 19.128], [6.231, 9.751, 21.918], [0.883, 1.775, 14.621], [4.984, 3.063, 14.946], [9.682, 5.164, 14.121], [8.269, 1.322, 19.553], [3.201, 3.138, 15.552], [7.146, 10.5, 18.693], [2.574, 9.927, 19.627], [8.616, 1.745, 11.028], [1.649, 9.519, 13.03], [0.926, 9.994, 17.536], [2.734, 5.892, 15.691], [4.34, 3.287, 18.673], [9.606, 9.086, 15.114], [9.494, 7.266, 11.967]]}, "run_times": ["melt and quench of 2 cells with the learned potential PET-MAD, 64 runs (158 atoms): 4,064 to 5,571 s each on 4 vCPUs (AMD EPYC).", "r²SCAN relaxation, 126 runs (158 atoms): 115 to 1,168 s each on 16 vCPUs (AMD EPYC, Intel Xeon).", "HSE06 single point, 4 runs (158 atoms): 514 to 966 s each on 16 vCPUs (AMD EPYC, Intel Xeon)."]}